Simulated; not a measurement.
{"material": "amorphous SiO₂/largely crystalline HfO₂ with an oxide layer of 50% Lu and 50% Nb", "family": "dipole layers between amorphous silica and largely crystalline hafnia", "design": {"dopant": "Nb", "codopant": "Lu", "share": 50}, "added_cations_1e14_per_cm2": {"Lu": 3.63, "Nb": 3.63}, "method": "Learned potentials made this structure. NEP89 quenched the two films, and PET-MAD relaxed them, and then, with every mass set to 25 u, melted the middle of the stack at 5000 K, held it at 3200 K for 4.5 ps, cooled it to 1400 K in 9 ps and then to 100 K, and relaxed it. r²SCAN at 500 eV (PAW, Γ point, dipole correction) then relaxed it for up to 12 steps, towards 0.12 eV/Å. Atoms tagged 0 stayed where the potentials put them, and those tagged 2 moved as one body. The undoped stacks' and crystalline oxides' values were calculated beforehand in the DFT code, with the same PAW files. A threshold shift is the vacuum step of a blank, which is the same stack with a layer of HfO₂, less this stack's.", "check_against_measurements": "This method missed its check: for six elements, differences between mean shifts were 0.32 V off, where 0.25 was allowed and predicting no change gives 0.44. That supports a large change's direction, and not its size. The other quantities are unchecked. No measured shift was compared for Lu. No measured shift was compared for Nb.", "limits": "There is no silicon channel, gate metal or fixed charge, and the layer was put at the interface by hand. The potentials have no explicit long-range electrostatics. PET-MAD's energies favour large dipoles more than r²SCAN's do, so it probably exaggerates differences between layers. The slab's free faces can set its gap. The melt's height is fixed by an assumed volume for each oxide, which the added thickness mostly repeats.", "note": "This is one small glass. Its step scatters from glass to glass by 0.6 to 1.2 V, depending on the layer, so only the mean of many is a prediction. A state's shares are as the DFT code divides it among the atoms, and another division would give other shares.", "zero_of_the_shifts": "The blank only adds HfO₂ to HfO₂, which should shift nothing, yet its vacuum step lies 0.26 ± 0.05 V from that of the stack with no layer, for an unknown cause. So the zero of these shifts is unsure by about that much, and those from the blank were mostly more negative than the measured ones.", "threshold_shift_of_all_cells_V": {"mean": 0.104, "standard_error": 0.074, "cells": 128, "mean_from_the_stack_with_no_layer": 0.369}, "r2SCAN": {"vacuum_step_hafnia_less_silica_eV": -0.515, "slab_gap_eV": 2.89, "highest_filled_state_shares": {"Si": 0.0, "O": 0.95, "Hf": 0.05, "Nb": 0.0, "Lu": 0.0}, "lowest_empty_state_shares": {"Si": 0.01, "O": 0.32, "Hf": 0.01, "Nb": 0.64, "Lu": 0.03}, "threshold_shift_V": -0.993, "largest_force_left_eV_per_angstrom": 0.074, "dopants": {"Lu": {"effective_coordination_number": 5.42, "oxygen_bond_angstrom": 2.204, "share_of_its_oxygens_on_Si": 0.33, "share_of_its_oxygens_on_Hf": 0.33}, "Nb": {"effective_coordination_number": 4.67, "oxygen_bond_angstrom": 1.929, "share_of_its_oxygens_on_Si": 0.18, "share_of_its_oxygens_on_Hf": 0.41}}, "Si_O_Si_bridges": 44, "oxygens_on_one_Si": 8, "O_O_bonds": 0}, "structure_from_the_learned_potentials": {"cell_angstrom": [10.5, 10.5, 30.0], "elements": "Si O O O O O O Si O Si O O Si O Si Si O O O O O O O Si O Si Si Si O Si O O Si O Si O O O Si Si O O O O O O Si Si O O O O O O Si Si O O O O O Si Si O O O O Si O Si O Si O Hf Hf O Hf Hf Hf O O Hf Hf O O Hf Hf O Hf O O O O O O O Hf O Hf Hf O O O Hf O O O O O O Hf O O Hf O O O Hf O O O Hf O O O Hf O Hf O O O O O O O Hf Hf O Hf Hf O O O O O Nb Nb O O O O Nb O O O Lu O Lu O O O O O O O Lu Nb Lu", "tags": "000101010101000101100110101010011100000101101001111000110010110010111110122221212221221211212122211112212211221111111222222112211121212112212111111111111111111111111111", "positions_angstrom": [[4.192, 7.309, 6.537], [10.113, 2.678, 7.213], [5.676, 0.878, 5.415], [4.302, 4.823, 12.309], [7.445, 2.252, 6.92], [4.596, 8.384, 13.329], [2.158, 2.069, 6.691], [5.592, 8.616, 12.115], [2.629, 6.923, 6.309], [2.05, 1.779, 12.91], [1.363, 6.406, 8.638], [2.465, 5.928, 10.874], [7.486, 5.762, 8.871], [6.693, 7.176, 8.758], [5.198, 10.013, 6.234], [9.195, 0.176, 9.755], [8.448, 8.192, 6.67], [7.567, 5.423, 10.491], [6.855, 7.429, 12.308], [10.499, 6.681, 6.27], [5.989, 3.708, 5.547], [3.673, 3.447, 10.278], [1.154, 8.314, 10.313], [3.377, 1.341, 7.487], [10.219, 7.85, 13.209], [1.363, 6.176, 7.01], [0.603, 9.739, 10.868], [5.959, 2.256, 6.297], [3.539, 1.069, 12.869], [1.162, 3.162, 7.373], [6.44, 9.789, 7.255], [8.78, 5.857, 12.905], [1.244, 6.729, 10.174], [5.529, 0.746, 14.397], [8.837, 1.728, 7.518], [5.156, 6.067, 6.178], [8.263, 9.516, 9.073], [6.666, 4.734, 7.917], [5.213, 7.354, 9.375], [1.043, 4.246, 14.288], [4.788, 8.552, 5.631], [5.689, 2.419, 12.269], [4.856, 5.846, 9.94], [4.737, 2.256, 7.397], [9.457, 10.067, 11.276], [1.644, 3.34, 8.929], [6.424, 5.077, 6.323], [5.157, 0.982, 12.822], [10.414, 6.077, 18.291], [2.174, 3.275, 13.606], [10.089, 3.505, 14.237], [8.926, 6.031, 8.188], [8.643, 1.626, 9.125], [3.774, 10.405, 6.903], [5.316, 3.818, 13.023], [7.389, 5.866, 12.028], [4.245, 7.67, 8.134], [7.83, 5.786, 5.822], [5.068, 8.359, 10.607], [1.404, 4.589, 6.686], [10.421, 6.212, 10.975], [10.329, 6.38, 12.573], [8.938, 6.659, 6.677], [8.978, 0.225, 6.905], [0.328, 0.111, 9.466], [2.813, 1.052, 8.984], [0.968, 10.382, 16.428], [2.462, 2.387, 9.93], [1.7, 2.043, 11.316], [3.77, 4.991, 10.787], [6.703, 4.738, 13.026], [8.029, 9.513, 7.463], [5.448, 6.915, 19.434], [9.62, 1.522, 24.158], [4.372, 9.356, 23.057], [0.874, 7.917, 24.582], [6.121, 1.52, 24.159], [8.527, 6.85, 17.857], [9.62, 6.772, 24.157], [4.306, 9.516, 20.821], [2.622, 8.239, 22.765], [7.87, 9.358, 23.061], [2.622, 6.768, 24.154], [4.226, 4.595, 20.801], [0.868, 5.476, 24.524], [0.871, 4.105, 23.056], [9.652, 5.287, 20.448], [7.866, 5.478, 24.531], [2.744, 0.303, 20.507], [0.954, 4.324, 20.987], [7.872, 2.671, 24.584], [7.498, 1.433, 19.37], [6.122, 2.991, 22.769], [1.088, 9.636, 20.84], [7.872, 7.92, 24.585], [4.37, 7.917, 24.583], [7.87, 4.108, 23.059], [3.634, 0.458, 15.968], [8.09, 9.902, 18.686], [6.135, 0.473, 20.534], [9.715, 3.68, 19.103], [2.621, 2.988, 22.764], [4.369, 2.668, 24.583], [4.486, 8.433, 18.804], [7.866, 0.229, 24.533], [9.609, 0.269, 22.574], [9.217, 9.665, 14.905], [9.292, 3.428, 16.707], [0.874, 2.667, 24.582], [2.617, 0.264, 22.572], [2.402, 5.647, 20.495], [9.719, 8.684, 18.626], [4.596, 8.347, 16.756], [3.933, 3.147, 19.305], [8.476, 6.247, 15.778], [1.002, 1.11, 13.96], [7.462, 5.156, 18.204], [0.872, 9.355, 23.056], [9.62, 8.243, 22.769], [6.116, 0.268, 22.573], [0.868, 0.226, 24.526], [4.371, 4.106, 23.056], [2.618, 5.514, 22.572], [4.39, 1.647, 20.592], [8.057, 1.662, 14.682], [6.121, 6.769, 24.158], [6.115, 5.517, 22.571], [6.408, 5.35, 20.121], [2.4, 4.472, 18.778], [0.67, 6.841, 20.731], [4.372, 0.226, 24.529], [7.928, 4.24, 20.952], [6.122, 8.242, 22.77], [1.239, 2.359, 16.899], [9.609, 5.518, 22.572], [7.894, 3.147, 18.298], [0.646, 4.241, 17.632], [9.621, 2.993, 22.769], [2.621, 1.519, 24.156], [0.965, 8.269, 19.426], [4.371, 5.475, 24.528], [1.278, 4.77, 15.799], [8.209, 6.659, 19.95], [2.673, 8.715, 14.908], [6.689, 3.238, 16.468], [2.272, 0.815, 17.279], [7.566, 0.091, 15.528], [2.611, 9.757, 18.619], [5.885, 3.586, 19.132], [5.895, 10.237, 12.057], [7.718, 9.706, 20.775], [4.372, 9.228, 15.165], [2.283, 1.71, 19.158], [7.569, 8.525, 17.32], [3.979, 2.531, 17.324], [10.146, 1.629, 15.609], [0.95, 5.551, 13.323], [8.228, 4.194, 15.052], [4.926, 3.438, 14.528], [5.92, 9.853, 18.893], [8.708, 0.632, 17.104], [2.768, 7.273, 19.278], [6.616, 9.02, 14.813], [1.498, 9.994, 12.14], [6.156, 0.684, 16.741], [0.872, 9.468, 14.104], [5.234, 2.157, 15.999], [8.295, 7.808, 14.368]]}, "structure_after_r2SCAN": {"cell_angstrom": [10.5, 10.5, 30.0], "elements": "Si O O O O O O Si O Si O O Si O Si Si O O O O O O O Si O Si Si Si O Si O O Si O Si O O O Si Si O O O O O O Si Si O O O O O O Si Si O O O O O Si Si O O O O Si O Si O Si O Hf Hf O Hf Hf Hf O O Hf Hf O O Hf Hf O Hf O O O O O O O Hf O Hf Hf O O O Hf O O O O O O Hf O O Hf O O O Hf O O O Hf O O O Hf O Hf O O O O O O O Hf Hf O Hf Hf O O O O O Nb Nb O O O O Nb O O O Lu O Lu O O O O O O O Lu Nb Lu", "tags": "000101010101000101100110101010011100000101101001111000110010110010111110122221212221221211212122211112212211221111111222222112211121212112212111111111111111111111111111", "positions_angstrom": [[4.192, 7.309, 6.537], [10.113, 2.678, 7.213], [5.676, 0.878, 5.415], [4.427, 4.839, 12.27], [7.445, 2.252, 6.92], [4.843, 8.494, 13.321], [2.158, 2.069, 6.691], [5.769, 8.69, 12.052], [2.629, 6.923, 6.309], [2.248, 1.835, 12.871], [1.363, 6.406, 8.638], [2.55, 5.967, 10.85], [7.486, 5.762, 8.871], [6.693, 7.176, 8.758], [5.198, 10.013, 6.234], [9.212, 0.176, 9.745], [8.448, 8.192, 6.67], [7.633, 5.425, 10.481], [7.03, 7.508, 12.216], [10.499, 6.681, 6.27], [5.989, 3.708, 5.547], [3.704, 3.458, 10.251], [1.204, 8.341, 10.28], [3.377, 1.341, 7.487], [10.443, 7.87, 13.176], [1.363, 6.176, 7.01], [0.645, 9.762, 10.839], [5.959, 2.256, 6.297], [3.726, 1.131, 12.693], [1.162, 3.162, 7.373], [6.44, 9.789, 7.255], [8.925, 5.908, 12.895], [1.317, 6.758, 10.164], [5.715, 0.814, 14.28], [8.837, 1.728, 7.518], [5.156, 6.067, 6.178], [8.263, 9.516, 9.073], [6.666, 4.734, 7.917], [5.213, 7.354, 9.375], [1.29, 4.307, 14.238], [4.788, 8.552, 5.631], [5.884, 2.501, 12.191], [4.898, 5.832, 9.894], [4.737, 2.256, 7.397], [9.504, 10.077, 11.261], [1.644, 3.34, 8.929], [6.424, 5.077, 6.323], [5.348, 1.048, 12.71], [10.764, 6.221, 18.193], [2.415, 3.325, 13.563], [10.355, 3.538, 14.216], [8.926, 6.031, 8.188], [8.643, 1.626, 9.125], [3.774, 10.405, 6.903], [5.49, 3.876, 12.977], [7.53, 5.935, 12.006], [4.245, 7.67, 8.134], [7.83, 5.786, 5.822], [5.109, 8.361, 10.607], [1.404, 4.589, 6.686], [10.497, 6.227, 10.947], [10.478, 6.399, 12.545], [8.938, 6.659, 6.677], [8.978, 0.225, 6.905], [0.339, 0.121, 9.43], [2.813, 1.052, 8.984], [1.282, 10.502, 16.489], [2.487, 2.401, 9.924], [1.741, 2.09, 11.32], [3.832, 4.994, 10.774], [6.835, 4.836, 13.014], [8.029, 9.513, 7.463], [5.804, 7.066, 19.371], [9.997, 1.705, 24.104], [4.749, 9.538, 23.003], [1.25, 8.099, 24.528], [6.498, 1.703, 24.105], [8.888, 6.981, 17.798], [9.997, 6.954, 24.103], [4.689, 9.688, 20.77], [2.999, 8.422, 22.711], [8.247, 9.541, 23.006], [2.999, 6.951, 24.1], [4.588, 4.764, 20.745], [1.245, 5.658, 24.47], [1.248, 4.288, 23.002], [10.017, 5.455, 20.402], [8.243, 5.661, 24.476], [3.113, 0.476, 20.468], [1.318, 4.509, 20.932], [8.249, 2.853, 24.53], [7.85, 1.566, 19.306], [6.498, 3.174, 22.715], [1.467, 9.792, 20.796], [8.249, 8.102, 24.531], [4.748, 8.099, 24.529], [8.247, 4.291, 23.004], [3.916, 0.618, 15.916], [8.45, 10.024, 18.644], [6.5, 0.606, 20.483], [10.084, 3.837, 19.064], [2.998, 3.171, 22.709], [4.746, 2.85, 24.529], [4.843, 8.588, 18.766], [8.243, 0.412, 24.479], [9.986, 0.452, 22.519], [9.554, 9.687, 14.895], [9.601, 3.531, 16.684], [1.251, 2.85, 24.528], [2.994, 0.447, 22.518], [2.768, 5.816, 20.434], [10.063, 8.799, 18.597], [4.938, 8.498, 16.723], [4.293, 3.31, 19.254], [8.773, 6.296, 15.752], [1.287, 1.133, 13.97], [7.81, 5.295, 18.158], [1.249, 9.538, 23.002], [9.997, 8.426, 22.715], [6.493, 0.451, 22.519], [1.245, 0.409, 24.472], [4.748, 4.289, 23.002], [2.995, 5.697, 22.517], [4.766, 1.804, 20.514], [8.345, 1.696, 14.653], [6.498, 6.951, 24.104], [6.492, 5.7, 22.517], [6.758, 5.507, 20.079], [2.747, 4.636, 18.715], [1.025, 7.012, 20.645], [4.749, 0.408, 24.474], [8.292, 4.401, 20.89], [6.499, 8.424, 22.715], [1.568, 2.506, 16.854], [9.986, 5.701, 22.518], [8.236, 3.303, 18.289], [0.99, 4.385, 17.59], [9.998, 3.175, 22.715], [2.998, 1.702, 24.102], [1.338, 8.452, 19.37], [4.748, 5.657, 24.473], [1.561, 4.883, 15.717], [8.555, 6.812, 19.876], [2.969, 8.863, 14.926], [6.993, 3.275, 16.438], [2.597, 0.975, 17.272], [7.898, 0.126, 15.509], [3.006, 9.934, 18.598], [6.235, 3.746, 19.084], [6.071, 10.308, 11.918], [8.095, 9.873, 20.738], [4.679, 9.378, 15.137], [2.608, 1.882, 19.135], [7.975, 8.675, 17.182], [4.327, 2.615, 17.309], [10.45, 1.706, 15.626], [1.135, 5.568, 13.228], [8.498, 4.246, 15.039], [5.152, 3.484, 14.492], [6.328, 9.956, 18.842], [9.03, 0.736, 17.065], [3.13, 7.439, 19.233], [6.906, 9.122, 14.729], [1.582, 10.035, 12.074], [6.426, 0.688, 16.632], [1.137, 9.492, 14.077], [5.53, 2.212, 15.933], [8.547, 7.86, 14.372]]}, "run_times": ["melt and quench of 2 cells with the learned potential PET-MAD, 64 runs (168 atoms): 2,389 to 7,216 s each on 4 vCPUs (AMD EPYC, Intel Xeon).", "r²SCAN relaxation, 128 runs (168 atoms): 129 to 948 s each on 16 vCPUs (AMD EPYC, Intel Xeon).", "HSE06 single point, 4 runs (168 atoms): 418 to 875 s each on 16 vCPUs (AMD EPYC, Intel Xeon)."]}